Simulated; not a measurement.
{"formula": "Ca2NiIrO6", "space_group": "P2_1/c", "property": "magnetic ground state among collinear orders", "method": {"name": "r²SCAN+U (U = 2.4 eV on Ni)", "program": "dft", "known_error": "On oxides and halides with a U in our tests, it told rightly whether a magnet has a net moment or is an antiferromagnet in 158 of 184, missed measured ordered moments by 0.3 μB on average, and gave an order to 10 of 11 that really have none. Its competing phases and elements may have used any of our builds. Put on one zero, their energies agreed within 0.13 meV per atom in nine of ten, but about one magnetic run in fifty ended in another state."}, "notes": ["The moments are spins alone, and a site's is that within a sphere whose radius is about 0.4 of its atom's shortest bond. That holds only a third to three quarters of a 4d or 5d ion's spin.", "A label such as O1 counts that element's sites, in the structure's order.", "The values with spin–orbit coupling rest on a further run, with no atom moved and the spins started along c. All the others leave it out.", "With spin–orbit coupling a gap in r²SCAN+U is usually too narrow, so it needn't be nearer the real one than the gap without.", "The magnetic orders were compared without spin–orbit coupling, which is strong on Ir, and can change which is lowest."], "caution": "Some of these results are doubtful; see the notes after them.", "values": {"magnetic_order": "antiferromagnetic", "kind_of_order_is_decided_in_this_method": true, "net_moment_μB_per_formula_unit": 0.0, "site_moments_μB": {"Ni": [1.66, -1.66], "Ir": [1.11, -1.11], "O1": [0.2, -0.2, 0.16, -0.16], "O2": [0.17, -0.17], "O3": [0.19, -0.19, 0.16, -0.16]}, "with_spin_orbit": {"sizes_of_spin_moments_μB": {"Ni": 1.66, "Ir": 1.04, "O": 0.17}}, "without_it_on_the_same_k_points": {"sizes_of_spin_moments_μB": {"Ni": 1.66, "Ir": 1.11, "O": 0.18}}, "list_of_orders": [{"order": "spins opposed in half of the Ir–Ni pairs at 3.83 Å, all at 3.86 Å and none of the Ni–Ni pairs at 5.37 Å", "energy_meV_per_magnetic_atom": -46}, {"order": "spins opposed in all of the Ir–Ni pairs at 3.83 Å, half at 3.86 Å and none of the Ni–Ni pairs at 5.37 Å", "energy_meV_per_magnetic_atom": -46}, {"order": "spins opposed in all of the Ir–Ni pairs at 3.83 Å, half at 3.86 Å and all of the Ni–Ni pairs at 5.37 Å", "energy_meV_per_magnetic_atom": -44}, {"order": "Ir opposed to Ni (spins opposed in all of the Ir–Ni pairs at 3.83 Å, all at 3.86 Å and none of the Ni–Ni pairs at 5.37 Å)", "energy_meV_per_magnetic_atom": -44}, {"order": "the ground state's order (spins opposed in half of the Ir–Ni pairs at 3.83 Å, half at 3.86 Å and none of the Ni–Ni pairs at 5.37 Å)", "energy_meV_per_magnetic_atom": -43}, {"order": "parallel spins", "energy_meV_per_magnetic_atom": 0}]}, "structure": {"cell": {"a": 5.354, "b": 5.551, "c": 9.31, "beta": 124.87}, "sites": [["Ca", "4e", 0.2335, 0.0596, 0.7484], ["Ni", "2a", 0, 0, 0], ["Ir", "2d", 0.5, 0, 0.5], ["O", "4e", 0.1612, 0.194, 0.454], ["O", "4e", 0.2604, 0.7113, 0.4497], ["O", "4e", 0.3506, 0.0276, 0.2568]], "relaxed_in": "r²SCAN+U (U = 2.4 eV on Ni)", "starting_structure": "a calculated one from the Materials Project"}, "ground_state": {"method": "r²SCAN+U", "program": "dft", "energy_above_hull_meV_per_atom": 0}, "notes_on_the_results": {"notes": ["By their coarse meshes of k-points, the list's energies can be several meV off.", "Spins are opposed in half of the Ir–Ni pairs at 3.82 Å and in half at 3.86 Å. The pairs that O bridges at over 140° are Ir–O–Ni at 3.82 Å (149°) and 3.86 Å (149 to 150°), half opposed.", "This is the lowest state found from 22 collinear starts. The list's distances and energies, per Ni or Ir atom, are from rougher runs with fewer k-points, on the structure relaxed from parallel spins. With the two compared states relaxed and with the full k-points, this state lies 50 meV per Ni or Ir atom below parallel spins. The order that is lowest in the list has no final run to set against this one, so the pattern of the opposed spins is in doubt. The list leaves out further states, from −43 up.", "In its magnetic order, a distortion shifts atoms by up to 0.03 Å, which is averaged out in the structure that is given. Before that averaging, Ni has 6 O at 2.03 to 2.07 Å.", "The ground state's band edges weren't searched for again with spin–orbit coupling, so its gap with that may be too wide.", "The crystal has moments on Ir, which has no U, and in our tests on such compounds the gap in r²SCAN+U was typically a third of HSE06's."]}}